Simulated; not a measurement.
{"material": "amorphous Mg₀.₉La₀.₁O₀.₆₄N₀.₂₇ on 4H-SiC", "family": "amorphous insulators on GaN and silicon carbide", "design": {"channel": "4H-SiC", "host": "Mg", "guest": "La", "share": 0.1, "nitrogen": 0.3}, "what": "band alignment of amorphous Mg₀.₉La₀.₁O₀.₆₄N₀.₂₇ on 4H-SiC(0001)", "method": "The line-up is the mean of 10 stacks in r²SCAN, and the insulator's edges are the median of 6 vibrating cells in dielectric-dependent PBE0. All were quenched with the learned potential PET-MAD. The channel's edges are HSE06's, with spin–orbit coupling. The code is our DFT code, but for the channel's lattice and spin–orbit shift and the permittivity, which are VASP's. The interfaces are abrupt, with no interlayer. A stack has a gap if r²SCAN gives it over 0.3 eV at its one k-point. The others are averaged in, and the barriers are unsound if they are the majority. The optical permittivity is from r²SCAN in VASP.", "check_against_measurements": {"summary": "Barriers for holes were compared with 18 photoemission values from three groups, mostly of simple oxides on GaN. A change of insulator within one group's values was 0.63 eV off, against 1.03 eV for predicting no change, but among the metal oxides alone it was hardly better than predicting no change. Barriers for electrons failed the same check (1.6 eV off, no better than no change), and oxynitrides, the interface's own dipole and the other properties are unchecked.", "properties": {"barrier for holes": {"bar": "missed, with an error in a change of 0.63 eV, where 0.5 was allowed and predicting no change gives 1.03", "least_change_taken_as_resolved": "0.65 eV"}}, "failed": {"barrier for electrons": "an error in a change of 1.63 eV, against a bar of 0.50 and 1.60 for predicting no change"}}, "known_limit": "Against 12 measured cases on GaN and SiC, ten of this method's conduction edges were within about 0.8 eV, as often high as low. MgO's was about 3 eV too low, and that of an oxide of Al and Ti 1.5 eV too high. So a change in the barrier for electrons between insulators was no better than predicting none.", "caveats": ["By our own rule, a cell is partly crystallised if its cations' strongest Bragg peak is over half a perfect crystal's. Glassy ones have 0.15 to 0.4 of it, and some lie between.", "The hybrid's gaps of these glasses can miss those of real films by about 2 eV either way. Silica's is 9.9 eV against a measured 8.9 (Afanas'ev and Stesmans, 2000), and MgO's barriers on GaN are 2.3 eV for holes and 0.1 for electrons, against a measured 1.2 and 2.8 (Supardan and colleagues, 2019)."], "why_null": "On GaN, this method put the conduction edge about 3 eV too low for MgO, and 1.5 eV too high for an oxide of Al and Ti, so it gives no barrier for electrons for insulators like those.", "percent_of_stacks_with_a_gap": 100.0, "channel_gap_ev": 3.137, "values": {"electron_barrier_ev": null, "hole_barrier_ev": 1.252, "insulator_gap_ev": 3.195, "density_g_cm3": 3.33, "optical_permittivity": 3.867}, "standard_errors_of_sampling": {"electron_barrier_ev": null, "hole_barrier_ev": 0.179, "insulator_gap_ev": 0.078, "density_g_cm3": 0.018, "optical_permittivity": 0.019}, "partly_crystallised_but_counted_with_the_rest": {"stacks": "0 of 10", "cells_of_the_glass": "0 of 6"}, "definitions": "The barrier for holes is the channel's valence edge less the insulator's, and that for electrons is the insulator's conduction edge less the channel's. By our own rule, the glass's valence edge passes over one filled level for every 20 anions, which in oxides usually puts it 0.2 to 0.7 eV under the highest, and with nitrogen can put it further. Its conduction edge passes over up to as many empty levels that are spread over fewer than ten atoms.", "run_times": ["r²SCAN and HSE06 on the channel's crystal in our DFT code (8 atoms): 8 s on 16 vCPUs (Intel Xeon).", "melt, quench and vibrations of the glass with PET-MAD, 6 runs (132 atoms): 1,288 to 1,425 s each on 4 vCPUs (Intel Xeon).", "r²SCAN relaxation of the glass in our DFT code, 6 runs (132 atoms): 103 to 543 s each on 16 vCPUs (AMD EPYC).", "levels of the glass in our DFT code, once with HSE06 and twice with dielectric-dependent PBE0, 6 runs (132 atoms): 415 to 891 s each on 16 vCPUs (AMD EPYC, Intel Xeon).", "melt and quench of the insulator on the channel with PET-MAD, 10 runs (303 atoms): 1,131 to 2,499 s each on 16 vCPUs (AMD EPYC).", "r²SCAN relaxation of the stack in our DFT code, 10 runs (399 atoms): 291 to 1,221 s each on 16 vCPUs (Intel Xeon)."]}